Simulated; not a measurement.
{"formula": "Ba3SrAu4", "space_group": "Im-3m", "property": "plasma frequency and Fermi velocity", "method": {"name": "r²SCAN", "program": "The DFT code and BoltzTraP2 26.3.1", "known_error": "In our tests on 28 metals, its plasma frequencies missed the measured ones by 13% in the median and were mostly too high, most of all in the magnets Fe and FeSn, at 1.7 and 2.6 times the measured."}, "notes": ["BoltzTraP2 interpolated the bands from 47 irreducible k-points. The sums over the Fermi surface are at 300 K, without spin–orbit coupling. The plasma frequency is Drude's, unscreened. All electrons are taken to have one mean free path λ, which isn't calculated. Correlations that make electrons heavier are left out."], "structure": {"cell": {"a": 7.894}, "sites": [["Ba", "6b", 0, 0.5, 0.5], ["Sr", "2a", 0, 0, 0], ["Au", "8c", 0.25, 0.25, 0.25]], "relaxed_in": "r²SCAN", "starting_structure": "a calculated one from the Alexandria database"}, "values": {"plasma_frequency_eV": 5.13, "rms_fermi_velocity_1e5_m_per_s": 6.39, "resistivity_times_mean_free_path_1e-16_ohm_m2": 12.4}, "ground_state": {"method": "r²SCAN", "program": "dft", "energy_above_hull_meV_per_atom": 39, "magnetic_order": "none"}, "notes_on_the_results": {"notes": ["On their own k-mesh, these sums have 0.76 states per eV and atom at the Fermi level."]}, "run_times": {"this_property": ["r²SCAN single point with band energies, 2 runs (8 atoms, 6×6×6 k-mesh): 9 s (bands at 20 k-points) and 15 s (bands at 47 k-points) on 4 vCPUs (AMD EPYC).", "r²SCAN single point with band energies (8 atoms, 6×6×6 k-mesh, bands at 320 k-points): 24 s on 16 vCPUs (AMD EPYC).", "BoltzTraP2, band interpolation and Boltzmann transport, 2 runs (8 atoms, 6 bands): 7 s (20 irreducible k-points) and 7 s (47 irreducible k-points) on 4 vCPUs (AMD EPYC).", "Together these used 8.9 vCPU-minutes."]}}